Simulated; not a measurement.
{"formula": "AsOF", "space_group": "P2_1", "property": "infrared spectrum", "method": {"name": "r²SCAN+rVV10, from the harmonic vibrations at Γ and the Born charges, with the response to a field in r²SCAN", "program": "dft", "known_error": "In our tests of r²SCAN on 200 measured infrared and Raman lines of 41 crystals, half of the frequencies were within 1.6% and nine in ten within 7%, soft ones worst, but no intensity was compared with a measurement."}, "notes": ["By symmetry, the optical modes are 8A + 7B, seen in both Raman and infrared spectra.", "Only a few kinds of bond are examined in naming a mode's motion, so it may also stretch others.", "The lines are at their harmonic, transverse frequencies. Stability away from Γ wasn't calculated. Intensities are areas, averaged over directions and for a mole of the formula as it's written. A relative one has the largest as 100. Brackets give the direction of the field that is absorbed. Only the main shares of the kinetic energy are given.", "The remaining notes are on the crystal's structure and ground state.", "The gap in r²SCAN+rVV10 is typically 20 to 30% too narrow, by our tests."], "values": {"infrared_active_lines": 15, "strongest_line_cm-1": 614, "its_intensity_km_per_mol": 566, "total_intensity_km_per_mol": 1397, "highest_polar_longitudinal_frequency_cm-1": 846, "lines": [{"frequency_cm-1": 84, "symmetry": "A (∥ b)", "relative_intensity": 0, "raman_active": true, "kinetic_energy": "F 40%, As 33%, O 27%"}, {"frequency_cm-1": 114, "symmetry": "A (∥ b)", "relative_intensity": 0, "raman_active": true, "kinetic_energy": "F 43%, O 33%, As 24%"}, {"frequency_cm-1": 118, "symmetry": "B (⊥ b)", "relative_intensity": 2, "raman_active": true, "kinetic_energy": "F 60%, As 30%"}, {"frequency_cm-1": 190, "symmetry": "A (∥ b)", "relative_intensity": 6, "raman_active": true, "kinetic_energy": "As 47%, F 27%, O 26%"}, {"frequency_cm-1": 224, "symmetry": "A (∥ b)", "relative_intensity": 4, "raman_active": true, "kinetic_energy": "F 67%, As 32%"}, {"frequency_cm-1": 227, "symmetry": "B (⊥ b)", "relative_intensity": 2, "raman_active": true, "kinetic_energy": "F 87%"}, {"frequency_cm-1": 293, "symmetry": "B (⊥ b)", "relative_intensity": 5, "raman_active": true, "kinetic_energy": "As 68%, F 26%"}, {"frequency_cm-1": 319, "symmetry": "A (∥ b)", "relative_intensity": 5, "raman_active": true, "kinetic_energy": "As 50%, O 28%, F 22%"}, {"frequency_cm-1": 362, "symmetry": "B (⊥ b)", "relative_intensity": 2, "raman_active": true, "kinetic_energy": "O 85%"}, {"frequency_cm-1": 501, "symmetry": "A (∥ b)", "relative_intensity": 7, "raman_active": true, "kinetic_energy": "O 81%, As 18%", "motion": "stretches As–O"}, {"frequency_cm-1": 532, "symmetry": "B (⊥ b)", "relative_intensity": 18, "raman_active": true, "kinetic_energy": "O 68%, As 21%"}, {"frequency_cm-1": 564, "symmetry": "B (⊥ b)", "relative_intensity": 53, "raman_active": true, "kinetic_energy": "F 65%, As 23%", "motion": "stretches As–F"}, {"frequency_cm-1": 590, "symmetry": "A (∥ b)", "relative_intensity": 12, "raman_active": true, "kinetic_energy": "F 79%, As 19%", "motion": "stretches As–F"}, {"frequency_cm-1": 614, "symmetry": "A (∥ b)", "relative_intensity": 100, "raman_active": true, "kinetic_energy": "O 88%", "motion": "stretches As–O"}, {"frequency_cm-1": 797, "symmetry": "B (⊥ b)", "relative_intensity": 32, "raman_active": true, "kinetic_energy": "O 85%", "motion": "stretches As–O"}]}, "structure": {"cell": {"a": 4.091, "b": 4.363, "c": 5.549, "beta": 104.79}, "sites": [["As", "2a", 0.165, 0, 0.2008], ["O", "2a", 0.1936, 0.6926, 0.9973], ["F", "2a", 0.1056, 0.2955, 0.6533]], "relaxed_in": "r²SCAN+rVV10", "starting_structure": "a calculated one from the Alexandria database"}, "ground_state": {"method": "r²SCAN+rVV10", "program": "dft", "energy_above_hull_meV_per_atom": 10, "magnetic_order": "none"}, "notes_on_the_results": {"notes": ["The Born charges, as means over directions and each element's atoms, are 2.77 for As, −1.70 for O and −1.07 for F. A line's dipole needn't follow from the mean Born charges, since their principal values run from 2.19 to 3.51 for As, from −3.41 to −0.68 for O and from −1.98 to −0.59 for F.", "The remaining notes are on the crystal's structure and ground state.", "The crystal's relaxation began in space group P1 with 6 atoms in the primitive cell, and ended within 0.03 Å of the higher symmetry of space group P2_1.", "The crystal lies 10 meV per atom above another structure of this formula, one from Alexandria in space group Cc."]}, "run_times": {"this_property": ["r²SCAN+rVV10 finite-difference Γ-point phonons with their ground state (6 atoms, 96 k-points): 3.4 min on 16 vCPUs (AMD EPYC).", "r²SCAN DFPT permittivity and Born charges with their ground state (6 atoms, 96 k-points, 192-point k-mesh for the field's response in a reduced basis, 384-point k-mesh for the sum of the electric susceptibility): 74 s on 16 vCPUs (Intel Xeon).", "Together these used 75 vCPU-minutes."]}}